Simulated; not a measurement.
{"material": "A free film of polar orthorhombic (Pca2₁) HfO2 with (001) faces, 7 layers of cations thick, at its crystal's own lattice, bare", "series": ["A free film of polar orthorhombic (Pca2₁) HfO2 with (001) faces, at its crystal's own lattice, bare. What changes is the thickness.", "A free film of HfO2 with faces that come from the fluorite cube's {100}, 7 layers of cations thick, at its crystal's own lattice, bare. What changes is the phase and its face.", "A free film of a compound in the phase polar orthorhombic (Pca2₁) with (001) faces, 7 layers of cations thick, at its crystal's own lattice, bare. What changes is the compound."], "method": "Plane-wave PAW DFT in VASP 6.6.1, with static nuclei and a 600 eV cutoff, on a neutral periodic film of Hf14O28 with 14 Å of vacuum and a dipole correction. It was cut from the crystal's r²SCAN+rVV10 structure (indexed on a cell of 5.225, 5.015 and 5.038 Å at 90.0°, 90.0° and 90.0°), with a face of 5.015 × 5.225 Å at 90.0°. Energies are on a 2×2 k-mesh that is shifted off Γ. Levels are on a 2×2 one with Γ, which can miss a band's edge, and so are HSE06's energies, as differences from r²SCAN+rVV10's. One-shot HSE06 is HSE06's energy and levels on r²SCAN+rVV10's orbitals, without self-consistency. There is no vibrational energy, substrate or electrode. The learned potential PET-MAD, with an electrostatic term of ours, relaxed 298 arrangements of a face on 1 cut between the layers of cations, with the inside held, and then 42 whole films. It also relaxed 3 starts made from the forms that like films take at another thickness or strain, in a smaller cell or in a like compound. This film comes from such a start. With steps from PET-MAD, r²SCAN+rVV10 relaxed 5 structures, and this is the lowest. The others ended +0.45, +1.95, +1.95 and +1.95 eV from it. One that only DFT keeps may have little or no barrier against leaving its phase. No larger cell was searched, and no other phase unless this film or a like one fell into it. Every atom was free, with no symmetry. The other functionals' values are single points on that structure and on its crystal's. By our own marks, a film keeps its phase if at most a twentieth of its middle layers' bonds break, as few are new, and as vectors they lie within 0.35 Å of the crystal's on average. A bond that moves by over 1.2 Å counts as broken.", "known_errors": ["r²SCAN+rVV10's bare surface energies, as means over Wulff shapes, against 17 measured on oxides, nearly all by calorimetry on powders: 28% off on average (our mark is 25%), and 7 are too large in size; the changes between them are 79% off (mark 50%), and 37 of 49 go the right way. This missed our marks. The measurements disagree too: monoclinic ZrO2 has 3.45 J/m² by its heat of solution (Radha et al., 2009), and 1.93 by that of adsorbing water (Drazin and Castro, 2015).", "r²SCAN+rVV10's shifts of the outer atoms, against 18 from diffraction on TiO2, Al2O3, MgO and ZnO: 64% off on average (our mark is 40%), and 12 are too large in size; 16 of 18 have the right sign. This missed our marks.", "The crystals' ionisation energies in HSE06, one-shot or self-consistent, against 9 from photoemission on oxides and GaN: 7% off on average (our mark is 10%), and 3 are too large in size; the changes between them are 71% off (mark 50%), and 24 of 27 go the right way. This missed our marks.", "A search with twice the effort, from another seed, found a lower form, by over 0.02 J/m², in 0 of 40 bare films that keep their phase. The largest gain was 0.00 J/m², or 0% of their mean surface energy.", "The records give the forms so found, but a film with no such start may have missed as much.", "In PBEsol, Quantum ESPRESSO's energies for each area differ from VASP's by 1.1% on average, in 82 of our bare films.", "On average over the 348 of our bare HfO2 films that had both, one-shot HSE06 differs from self-consistent HSE06 by 0.3% in the energy for each area, +0.05 eV (+0.6%) in the ionisation energy and +0.13 eV (+2.5%) in the gap.", "Another code, our DFT code, with its own PAW files, puts the polar, antipolar and tetragonal crystals' r²SCAN+rVV10 energies over the monoclinic's within 2.1 meV per cation of VASP's, and within 3.5%."], "doubts": ["Some of these results are doubtful; see the notes after them."], "thickness_at_the_crystal's_density_nm": 1.76, "r²SCAN+rVV10_phase": "Of the 56 bonds that its middle has as cut, it has broken 8, and it has made 4 new. As vectors they lie 0.55 Å from the crystal's. The coordination there is 6.7. So it has left its phase, as it was cut. Of the compound's crystals that we calculated, each turned and strained to fit, the nearest to its middle is monoclinic (P2₁/c), with the atoms a root-mean-square 0.05 Å off, and the next is non-polar orthorhombic (Pbcn), at 0.41 Å.", "energies": {"about": "The film's energy over that of its crystal, for the area of its two faces, so it's their mean.", "excess_energy_J_per_m2": {"r²SCAN+rVV10": 1.871, "r²SCAN": 1.541, "PBEsol": 1.468, "LDA": 1.783, "one-shot HSE06": 1.35, "HSE06": 1.343, "spread_as_percent_of_the_main_value": 28}, "the_compound's_usual_phase": "monoclinic (P2₁/c)", "the_film's_energy_over_that_phase's_crystal_meV_per_cation": {"r²SCAN+rVV10": 481.8, "r²SCAN": 421.8, "PBEsol": 402.9, "LDA": 465.1, "one-shot HSE06": 387.2, "HSE06": 386.2}, "its_own_crystal's_part_of_that_meV_per_cation": {"r²SCAN+rVV10": 44.8, "r²SCAN": 61.7, "PBEsol": 60.0, "LDA": 48.6, "one-shot HSE06": 71.9, "HSE06": 72.4}}, "r²SCAN+rVV10_stress": {"about": "The film's stress beyond its crystal's, as the mean of its two faces. It's positive where a face would shrink, and x is along the cell's first axis.", "excess_stress_N_per_m": {"xx": 0.44, "yy": 4.6, "xy": 0.04}}, "r²SCAN+rVV10_polarisation": {"the_crystal's_bound_charge_by_formal_charges": "0.91 e on each face of the cell (56 μC/cm²), positive on the bottom"}, "levels_eV": {"the_top's_vacuum_over_the_bottom's": {"r²SCAN+rVV10": -0.01, "r²SCAN": -0.01, "PBEsol": -0.01, "LDA": -0.01, "HSE06": -0.01}, "about_the_edges": "Against the vacuum beside each face. The film's own edges are its last filled and first empty levels, wherever in the film they lie.", "the_film's_own_edges": {"r²SCAN+rVV10": {"top": {"ionisation_energy": 7.42, "electron_affinity": 3.19}, "bottom": {"ionisation_energy": 7.42, "electron_affinity": 3.2}, "gap": 4.22}, "one-shot HSE06": {"top": {"ionisation_energy": 8.18, "electron_affinity": 2.75}, "bottom": {"ionisation_energy": 8.19, "electron_affinity": 2.76}, "gap": 5.43}, "HSE06": {"top": {"ionisation_energy": 8.12, "electron_affinity": 2.82}, "bottom": {"ionisation_energy": 8.13, "electron_affinity": 2.83}, "gap": 5.3}}}, "r²SCAN+rVV10_structure": {"about": "Coordinations are Hoppe's effective ones, with their weighted bond lengths. An anion's charge is Bader's, with its hydrogens'. A face's anions are those down to 1.2 Å under its outer layer of cations.", "space_group_within_0.05_A": "P2_1", "its_cut_leaves_two_like_faces": false, "the_crystal": {"coordination": 6.8, "bond_A": 2.131, "bader_charge_e": 2.66, "anions": ["4 O on 3 cations at 2.10 Å, -1.32 e", "4 O on 4 cations at 2.17 Å, -1.34 e"]}, "layers_of_cations_from_the_top": {"coordination": [4.9, 6.4, 6.6, 6.7, 6.6, 6.4, 4.9], "bond_A": [2.053, 2.114, 2.12, 2.121, 2.12, 2.114, 2.053], "bader_charge_e": [2.59, 2.65, 2.65, 2.65, 2.65, 2.65, 2.59]}, "spacings_between_them_A": [2.631, 2.616, 2.604, 2.605, 2.616, 2.631], "their_changes_from_the_crystal's_percent": [4.4, 3.9, 3.4, 3.4, 3.9, 4.5], "each_face's_anions_and_any_foreign_ones_inside": {"top": ["2 O on 2 cations at 2.03 Å, -1.28 e", "1 O on 3 cations at 2.04 Å, -1.27 e", "1 O on 4 cations at 2.23 Å, -1.36 e"], "bottom": ["2 O on 2 cations at 2.03 Å, -1.28 e", "1 O on 3 cations at 2.04 Å, -1.27 e", "1 O on 4 cations at 2.23 Å, -1.36 e"]}, "cell_A": [[5.015, 0.0, 0.0], [0.0, 5.225, 0.0], [0.0, 0.0, 31.8]], "fractional_positions": {"O": "0.7456 0.7039 0.7799; 0.1919 0.1891 0.7676; 0.2667 0.6960 0.7277; 0.6532 0.2521 0.7142; 0.7339 0.7694 0.6993; 0.1053 0.3326 0.6809; 0.2123 0.8306 0.6474; 0.5694 0.2556 0.6282; 0.6686 0.7387 0.6187; 0.0218 0.1641 0.5972; 0.1379 0.6627 0.5666; 0.4884 0.2427 0.5449; 0.5911 0.7604 0.5372; 0.9399 0.3410 0.5148; 0.0595 0.8409 0.4852; 0.4084 0.2604 0.4628; 0.5109 0.7427 0.4551; 0.8616 0.1628 0.4335; 0.9775 0.6642 0.4028; 0.3308 0.2386 0.3813; 0.4300 0.7556 0.3718; 0.7874 0.3303 0.3527; 0.8939 0.8321 0.3190; 0.2658 0.2695 0.3007; 0.3463 0.7522 0.2857; 0.7331 0.1962 0.2723; 0.8076 0.6892 0.2323; 0.2541 0.2039 0.2201", "Hf": "0.5069 0.9512 0.7509; 0.9649 0.4653 0.7429; 0.4429 0.5444 0.6703; 0.8806 0.0449 0.6581; 0.3643 0.9564 0.5884; 0.7965 0.4584 0.5754; 0.2838 0.5437 0.5065; 0.7156 0.0437 0.4935; 0.2029 0.9584 0.4246; 0.6351 0.4563 0.4116; 0.1189 0.5448 0.3419; 0.5566 0.0444 0.3297; 0.0346 0.9652 0.2571; 0.4928 0.4513 0.2491"}}, "notes_on_the_results": {"doubts": ["This film has left the phase that it was cut from, so its values are those of the lowest form that was found, and its energy for each area isn't that phase's surface energy. "]}, "run_times": ["a crystal's r²SCAN+rVV10 relaxation in VASP, with steps from PET-MAD, 6 runs (12 atoms): 264 to 519 s each on 8 vCPUs (AMD EPYC).", "a search of the faces with the learned potential PET-MAD, 2 runs (42 atoms): 248 to 779 s each on 16 vCPUs (Intel Xeon).", "a film's r²SCAN+rVV10 relaxation in VASP, with steps from PET-MAD, 10 runs (42 atoms): 454 to 3,862 s each on 16 vCPUs (AMD EPYC, Intel Xeon).", "relaxations with the learned potential PET-MAD (42 atoms): 67 s on 8 vCPUs (AMD EPYC).", "a film's single points in VASP, in r²SCAN+rVV10, r²SCAN, PBEsol and the LDA, with Bader's charges by critic2 (42 atoms): 869 s on 16 vCPUs (AMD EPYC).", "a film's one-shot HSE06 single point in VASP, after one in r²SCAN+rVV10 (42 atoms): 530 s on 16 vCPUs (AMD EPYC).", "a film's HSE06 single point in VASP, after one in r²SCAN+rVV10 (42 atoms): 2,183 s on 32 vCPUs (Intel Xeon).", "a crystal's single points in VASP, in r²SCAN+rVV10, r²SCAN, PBEsol and the LDA, with Bader's charges by critic2, 2 runs (12 atoms): 144 to 257 s each on 8 vCPUs (AMD EPYC).", "a crystal's one-shot HSE06 single point in VASP, after one in r²SCAN+rVV10, 3 runs (12 atoms): 109 to 135 s each on 8 vCPUs (AMD EPYC).", "a crystal's HSE06 single point in VASP, after one in r²SCAN+rVV10 (12 atoms): 427 s on 16 vCPUs (AMD EPYC).", "a crystal's HSE06 single point in VASP, after one in r²SCAN+rVV10, 2 runs (12 atoms): 583 to 599 s each on 32 vCPUs (AMD EPYC).", "a crystal's r²SCAN+rVV10 relaxation in VASP, with steps from PET-MAD, 3 runs (12 to 24 atoms): 415 to 482 s each on 16 vCPUs (AMD EPYC).", "a crystal's single points in VASP, in r²SCAN+rVV10, r²SCAN, PBEsol and the LDA, with Bader's charges by critic2 (12 atoms): 176 s on 16 vCPUs (AMD EPYC)."]}